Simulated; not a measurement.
{"formula": "MgCu15Zn4", "space_group": "P4/mmm", "property": "orbital make-up of the electronic states", "method": {"name": "r²SCAN, with Löwdin's projections of the states", "program": "our DFT code", "known_error": "In our tests on 61 crystals, our DFT code and VASP agreed within 0.05 eV on a centre and 1 point on a share nine times in ten, but another choice of orbitals often changes a share by 10 to 60% of itself, and typically moves a centre by 0.1 eV, or by 0.3 for an early metal's d and 0.7 for a metal's p."}, "notes": ["Our DFT code projects the states on free atoms' orbitals, made orthogonal by Löwdin's method, and our own script averages over energy, so counts and shares are approximate.", "A shell's centre is the mean energy of the middle 80% of its filled states, over all its element's atoms, and its marks are the means around their 10% and 90% points. Its count includes its share of the bonds, so a formally empty shell has one too.", "In our tests against measurement (in arXiv:1505.05245 and arXiv:2007.11150), r²SCAN put the d states of Zn and Cd 1.6 to 3.2 eV too high.", "Energies are from the Fermi level, and states are counted down to −12 eV, or −17 for Zn 3d. A shell may have gaps between its marks, so its centre is a mean and needn't be a level. Weight in a distant band can pull a mark far out, and the centre too.", "Densities of states are of both spins, and are converged to about 5%, except beside narrow peaks and in dips. Those at the Fermi level are averaged over about 0.1 eV, so beside a steep edge they take in its tail."], "caution": "Some of these results are doubtful; see the notes after them.", "structure": {"cell": {"a": 3.653, "c": 18.138}, "sites": [["Mg", "1a", 0, 0, 0], ["Cu", "1c", 0.5, 0.5, 0], ["Cu", "2e", 0, 0.5, 0.5], ["Cu", "2h", 0.5, 0.5, 0.2039], ["Cu", "2h", 0.5, 0.5, 0.4013], ["Cu", "4i", 0, 0.5, 0.1051], ["Cu", "4i", 0, 0.5, 0.3025], ["Zn", "2g", 0, 0, 0.2037], ["Zn", "2g", 0, 0, 0.4013]], "relaxed_in": "r²SCAN", "starting_structure": "a calculated one from the Alexandria database"}, "values": {"filled_shells": {"Cu 3d": {"electrons_per_atom": 9.8, "centre_eV": -3.23, "lower_mark_eV": -4.5, "upper_mark_eV": -2.2}, "Zn 3d": {"electrons_per_atom": 10.0, "centre_eV": -7.73, "lower_mark_eV": -7.9, "upper_mark_eV": -7.0}}, "states_at_the_fermi_level_per_eV_per_atom": 0.27, "mean_states_per_eV_per_atom_in_ranges_from_the_fermi_level": {"−1.5 to 0 eV": 0.27, "−0.3 to 0 eV": 0.28, "0 to 0.3 eV": 0.29, "0 to 1.5 eV": 0.25}, "shares_at_the_fermi_level_percent": {"Cu 3d": 24, "the rest": 75}, "states_at_the_fermi_level_per_eV_per_atom_of_its_element": {"Cu 3d": 0.085, "Zn 3d": 0.006}}, "ground_state": {"method": "r²SCAN", "program": "our DFT code", "energy_above_hull_meV_per_atom": 14, "magnetic_order": "none"}, "notes_on_the_results": {"notes": ["Within 1.5 eV of the Fermi level the density of states, per eV and atom and averaged over about 0.1 eV, is highest (0.36) at −0.60 eV. Within 1.5 eV of the Fermi level it is lowest (0.20) at −1.10 eV.", "The rest of the states lies in shells that aren't named, such as most elements' outer s, or in no orbital, as between the atoms. At the Fermi level it is so large that the named shells are a poor description. Most metals' empty p shells aren't projected on, so their neighbours' counts and shares take in part of that weight."]}, "run_times": {"this_property": ["Our DFT code, r²SCAN single point with density of states (20 atoms, 300 k-points, 1,296-point k-mesh for the density of states): 76 s on 16 vCPUs (Intel Xeon)."]}}